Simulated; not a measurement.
{"formula": "TaO", "space_group": "Pm-3m", "property": "electric field gradients and quadrupole couplings", "method": {"name": "r²SCAN", "program": "dft", "known_error": "In our tests on 74 crystals, 83 quadrupole couplings of various elements lay typically 10% from the measured ones, and within 25% four times in five, though small ones can be far off."}, "notes": ["The gradients are for atoms at rest. Vzz is the tensor's principal value of largest size. A coupling is the size of eQVzz/h, for the isotope's tabulated quadrupole moment Q (Stone, IAEA, INDC(NDS)-0833, 2021).", "Spin–orbit coupling is left out, which can move the gradients at and beside Ta. In our tests it moved some heavy elements' by next to nothing, and Bi's in Bi₂Se₃ by over half."], "caution": "Some of these results are doubtful; see the notes after them.", "structure": {"cell": {"a": 4.208}, "sites": [["Ta", "3c", 0, 0.5, 0.5], ["O", "3d", 0.5, 0, 0]], "relaxed_in": "r²SCAN", "starting_structure": "a calculated one from the Alexandria database"}, "values": {"sites": {"Ta": {"Vzz_1e21_V_per_m2": -31.9, "asymmetry": 0.0, "isotope": "181Ta", "quadrupole_coupling_size_MHz": 2445, "highest_NQR_line_MHz": 524}, "O": {"Vzz_1e21_V_per_m2": -1.98, "asymmetry": 0.0, "Vzz_axis": "along ⟨100⟩", "isotope": "17O", "quadrupole_coupling_size_MHz": 1.23, "highest_NQR_line_MHz": 0.368}}}, "ground_state": {"method": "r²SCAN", "program": "dft", "energy_above_hull_meV_per_atom": 23, "magnetic_order": "none"}, "notes_on_the_results": {"notes": ["Among the atoms of O, Vzz lies along 3 different directions.", "By Löwdin's projections, O's p orbital along the axis of Vzz holds 1.69 electrons, and the two across it 1.63 each on average. These counts move charge from anions to cations, so they compare only between sites with like neighbours, and to about 0.03 electron. In our tests an imbalance of under 0.2 electron followed the gradient poorly.", "At Ta, a coarser mesh of k-points may change the gradient by up to a quarter, or by 0.04 × 10²¹ V/m² where it is small."]}, "run_times": {"this_property": ["r²SCAN single point with electric field gradients, 2 runs (6 atoms): 6 s (2,916 k-points) and 7 s (5,324 k-points) on 4 vCPUs (AMD EPYC).", "r²SCAN single point (6 atoms, 1,372 k-points): 4 s on 4 vCPUs (AMD EPYC).", "Together these used 68 vCPU-seconds."]}}